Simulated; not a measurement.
{"formula": "MnFeGe", "space_group": "Pnma", "property": "orbital make-up of the electronic states", "method": {"name": "r²SCAN, with Löwdin's projections of the states", "program": "our DFT code", "known_error": "In our tests on 61 crystals, our DFT code and VASP agreed within 0.05 eV on a centre and 1 point on a share nine times in ten, but another choice of orbitals often changes a share by 10 to 60% of itself, and typically moves a centre by 0.1 eV, or by 0.3 for an early metal's d and 0.7 for a metal's p."}, "notes": ["Our DFT code projects the states on free atoms' orbitals, made orthogonal by Löwdin's method, and our own script averages over energy, so counts and shares are approximate.", "A shell's centre is the mean energy of the middle 80% of its filled states, over all its element's atoms, and its marks are the means around their 10% and 90% points. Its count includes its share of the bonds, so a formally empty shell has one too.", "Energies are from the Fermi level, and states are counted down to −12 eV, or −17 for Ge 4s and Ge 4p. A shell may have gaps between its marks, so its centre is a mean and needn't be a level. Weight in a distant band can pull a mark far out, and the centre too.", "Densities of states are of both spins, and are converged to about 5%, except beside narrow peaks and in dips. Those at the Fermi level are averaged over about 0.1 eV, so beside a steep edge they take in its tail.", "The rest of the states lies in shells that aren't named, such as most elements' outer s, or in no orbital, as between the atoms. Most metals' empty p shells aren't projected on, so their neighbours' counts and shares take in part of that weight.", "The remaining notes are on the crystal's structure and ground state.", "r²SCAN puts the magnetic metals Cr, Fe and Co too low in energy beside many of their compounds, so one that has been made can seem unstable, most of all where that element is among its competing phases.", "r²SCAN can give a metal moments that are too large, or that the real one lacks, and can choose the wrong order.", "r²SCAN's large moments on Mn made several metals' volumes over 5% too large in our tests."], "values": {"filled_shells": {"Mn 3d": {"electrons_per_atom": 5.8, "centre_eV": -2.56, "lower_mark_eV": -4.7, "upper_mark_eV": -0.8}, "Fe 3d": {"electrons_per_atom": 6.8, "centre_eV": -2.49, "lower_mark_eV": -4.6, "upper_mark_eV": -0.7}, "Ge 4s": {"electrons_per_atom": 1.5, "centre_eV": -9.77, "lower_mark_eV": -11.8, "upper_mark_eV": -4.4}, "Ge 4p": {"electrons_per_atom": 3.2, "centre_eV": -4.35, "lower_mark_eV": -7.2, "upper_mark_eV": -1.5}}, "states_at_the_fermi_level_per_eV_per_atom": 0.48, "mean_states_per_eV_per_atom_in_ranges_from_the_fermi_level": {"−1.5 to 0 eV": 0.8, "−0.3 to 0 eV": 0.57, "0 to 0.3 eV": 0.45, "0 to 1.5 eV": 0.59}, "shares_at_the_fermi_level_percent": {"Mn 3d": 38, "Fe 3d": 35, "Ge 4p": 17, "Ge 4s": 3, "the rest": 7}, "states_at_the_fermi_level_per_eV_per_atom_of_its_element": {"Mn 3d": 0.55, "Fe 3d": 0.5, "Ge 4s": 0.05, "Ge 4p": 0.25}}, "structure": {"cell": {"a": 5.175, "b": 3.803, "c": 7.889}, "sites": [["Mn", "4c", 0.1562, 0.25, 0.0735], ["Fe", "4c", 0.0997, 0.25, 0.7343], ["Ge", "4c", 0.1686, 0.25, 0.3949]], "relaxed_in": "r²SCAN", "starting_structure": "a calculated one from the Alexandria database"}, "ground_state": {"method": "r²SCAN", "program": "our DFT code", "energy_above_hull_meV_per_atom": 75, "magnetic_order": "ferromagnetic"}, "notes_on_the_results": {"notes": ["Within 1.5 eV of the Fermi level the density of states, per eV and atom and averaged over about 0.1 eV, is highest (1.14) at −1.25 eV. Within 1.5 eV of the Fermi level it is lowest (0.44) at +0.40 eV.", "The remaining notes are on the crystal's structure and ground state.", "The crystal lies 75 meV per atom above another structure of this formula, one built by analogy with a form of MnNiGe, in space group Pnma too but with its atoms arranged differently."]}, "run_times": {"this_property": ["Our DFT code, r²SCAN single point with density of states (12 atoms, 315 k-points, 1,989-point k-mesh for the density of states, spin-polarised): 68 s on 16 vCPUs (AMD EPYC)."]}}